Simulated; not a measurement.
{"formula": "C35H38O5", "space_group": "P1", "property": "electric field gradients and quadrupole couplings", "method": {"name": "r²SCAN+rVV10", "program": "dft", "known_error": "In our tests on 74 crystals, 83 quadrupole couplings of various elements lay typically 10% from the measured ones, and within 25% four times in five, though small ones can be far off."}, "notes": ["The gradients are for atoms at rest. Vzz is the tensor's principal value of largest size. A coupling is the size of eQVzz/h, for the isotope's tabulated quadrupole moment Q (Stone, IAEA, INDC(NDS)-0833, 2021). A site's number counts its element's sites in the structure's order.", "Our tests had no ²H. Where water or a CH₃, NH₃ or NH₄ group turns, a measured coupling is an average, and can be far smaller.", "The remaining notes are on the crystal's structure and ground state.", "In a crystal of molecules, the gap in r²SCAN+rVV10 was typically 35 to 45% narrower than by G₀W₀ in our tests."], "caution": "Some of these results are doubtful; see the notes after them.", "structure": {"cell": {"a": 8.031, "b": 9.713, "c": 9.805, "alpha": 79.74, "beta": 69.76, "gamma": 66.63}, "sites": [["C", "1a", 0, 0, 0], ["C", "1a", 0.0024, 0.144, 0.4316], ["C", "1a", 0.0701, 0.9386, 0.846], ["C", "1a", 0.0975, 0.2502, 0.4376], ["C", "1a", 0.1305, 0.3587, 0.1777], ["C", "1a", 0.1695, 0.9479, 0.0595], ["C", "1a", 0.1825, 0.8425, 0.1761], ["C", "1a", 0.1608, 0.7661, 0.8432], ["C", "1a", 0.2352, 0.2733, 0.2901], ["C", "1a", 0.2894, 0.7135, 0.6887], ["C", "1a", 0.3412, 0.7906, 0.2251], ["C", "1a", 0.3181, 1.0015, -0.0055], ["C", "1a", 0.3684, 0.542, 0.6901], ["C", "1a", 0.3735, 0.4686, 0.5779], ["C", "1a", 0.4404, 0.4547, 0.8009], ["C", "1a", 0.451, 0.3125, 0.5756], ["C", "1a", 0.4546, 0.7714, 0.6351], ["C", "1a", 0.4887, 0.8441, 0.1593], ["C", "1a", 0.4756, 0.9507, 0.0443], ["C", "1a", 0.4701, 0.8689, 0.5123], ["C", "1a", 0.5184, 0.299, 0.7986], ["C", "1a", 0.5243, 0.227, 0.6857], ["C", "1a", 0.595, 0.7254, 0.7041], ["C", "1a", 0.6259, 0.9143, 0.4563], ["C", "1a", 0.681, 0.401, 0.1096], ["C", "1a", 0.7507, 0.7704, 0.6487], ["C", "1a", 0.7561, 0.2449, 0.1085], ["C", "1a", 0.768, 0.8637, 0.5232], ["C", "1a", 0.7621, 0.4863, -0.003], ["C", "1a", 0.8452, 0.4949, 0.3852], ["C", "1a", 0.9121, 0.1714, 0.9935], ["C", "1a", 0.916, 0.4141, 0.8812], ["C", "1a", 0.9518, 0.4026, 0.4946], ["C", "1a", 0.978, 0.5033, 0.2361], ["C", "1a", 0.9885, 0.2585, 0.8788], ["H", "1a", 0.0243, 0.4672, 0.5164], ["H", "1a", 0.0098, 0.6543, 0.98], ["H", "1a", 0.0679, 0.8013, 0.2316], ["H", "1a", 0.0612, 0.2909, 0.1567], ["H", "1a", 0.1088, 0.0374, 0.387], ["H", "1a", 0.1069, 0.2067, 0.7857], ["H", "1a", 0.0786, 0.8624, 0.6263], ["H", "1a", 0.1807, 0.1985, 0.5139], ["H", "1a", 0.1752, 0.9855, 0.7747], ["H", "1a", 0.2271, 0.3806, 0.0739], ["H", "1a", 0.2468, 0.7241, 0.9176], ["H", "1a", 0.3136, 0.3377, 0.3033], ["H", "1a", 0.3458, 0.7122, 0.3185], ["H", "1a", 0.3108, 0.0858, 0.9059], ["H", "1a", 0.3145, 0.5346, 0.4928], ["H", "1a", 0.3406, 0.1656, 0.2469], ["H", "1a", 0.3627, 0.905, 0.4576], ["H", "1a", 0.4371, 0.5065, 0.8914], ["H", "1a", 0.4552, 0.2569, 0.4871], ["H", "1a", 0.577, 0.2346, 0.8845], ["H", "1a", 0.6114, 0.8046, 0.1984], ["H", "1a", 0.5864, 0.1057, 0.6825], ["H", "1a", 0.5873, 0.9965, -0.0036], ["H", "1a", 0.5594, 0.4565, 0.1997], ["H", "1a", 0.5876, 0.65, 0.7997], ["H", "1a", 0.6392, 0.9854, 0.3575], ["H", "1a", 0.6938, 0.179, 0.1971], ["H", "1a", 0.7058, 0.6077, -0.0005], ["H", "1a", 0.755, 0.4389, 0.3758], ["H", "1a", 0.753, 0.6079, 0.4207], ["H", "1a", 0.8608, 0.7301, 0.7017], ["H", "1a", 0.8471, 0.9213, 0.8333], ["H", "1a", 0.8477, 0.3886, 0.5976], ["H", "1a", 0.8913, 0.8964, 0.4778], ["H", "1a", 0.9025, 0.8424, 0.1107], ["H", "1a", 0.9162, 0.1221, 0.5405], ["H", "1a", 0.9086, 0.1899, 0.3629], ["H", "1a", 0.9813, 0.4788, 0.7928], ["O", "1a", 0.0129, 0.7077, 0.8852], ["O", "1a", 0.1773, 0.7667, 0.5922], ["O", "1a", 0.8527, 0.95, 0.0922], ["O", "1a", 0.9169, 0.9876, 0.7856], ["O", "1a", 0.9636, 0.6237, 0.166]], "relaxed_in": "r²SCAN+rVV10", "starting_structure": "a measured one from the Crystallography Open Database"}, "values": {"sites": {"C1": {"Vzz_1e21_V_per_m2": 2.99, "asymmetry": 0.01}, "C2": {"Vzz_1e21_V_per_m2": 0.53, "asymmetry": 0.75}, "C3": {"Vzz_1e21_V_per_m2": 3.53, "asymmetry": 0.27}, "C4": {"Vzz_1e21_V_per_m2": -0.36, "asymmetry": 0.43}, "C5": {"Vzz_1e21_V_per_m2": -0.76, "asymmetry": 0.49}, "C6": {"Vzz_1e21_V_per_m2": 2.53, "asymmetry": 0.52}, "C7": {"Vzz_1e21_V_per_m2": 2.82, "asymmetry": 0.09}, "C8": {"Vzz_1e21_V_per_m2": 3.23, "asymmetry": 0.29}, "C9": {"Vzz_1e21_V_per_m2": 0.96, "asymmetry": 0.51}, "C10": {"Vzz_1e21_V_per_m2": 2.89, "asymmetry": 0.03}, "C11": {"Vzz_1e21_V_per_m2": 3.04, "asymmetry": 0.12}, "C12": {"Vzz_1e21_V_per_m2": 2.85, "asymmetry": 0.12}, "C13": {"Vzz_1e21_V_per_m2": 2.61, "asymmetry": 0.5}, "C14": {"Vzz_1e21_V_per_m2": 2.76, "asymmetry": 0.09}, "C15": {"Vzz_1e21_V_per_m2": 2.6, "asymmetry": 0.22}, "C16": {"Vzz_1e21_V_per_m2": 2.9, "asymmetry": 0.21}, "C17": {"Vzz_1e21_V_per_m2": 2.65, "asymmetry": 0.49}, "C18": {"Vzz_1e21_V_per_m2": 3.09, "asymmetry": 0.08}, "C19": {"Vzz_1e21_V_per_m2": 3.14, "asymmetry": 0.08}, "C20": {"Vzz_1e21_V_per_m2": 2.97, "asymmetry": 0.1}, "C21": {"Vzz_1e21_V_per_m2": 3.09, "asymmetry": 0.09}, "C22": {"Vzz_1e21_V_per_m2": 2.99, "asymmetry": 0.1}, "C23": {"Vzz_1e21_V_per_m2": 2.85, "asymmetry": 0.11}, "C24": {"Vzz_1e21_V_per_m2": 3.04, "asymmetry": 0.13}, "C25": {"Vzz_1e21_V_per_m2": 2.89, "asymmetry": 0.22}, "C26": {"Vzz_1e21_V_per_m2": 3.23, "asymmetry": 0.01}, "C27": {"Vzz_1e21_V_per_m2": 2.86, "asymmetry": 0.08}, "C28": {"Vzz_1e21_V_per_m2": 3.02, "asymmetry": 0.13}, "C29": {"Vzz_1e21_V_per_m2": 2.99, "asymmetry": 0.1}, "C30": {"Vzz_1e21_V_per_m2": -0.84, "asymmetry": 0.35}, "C31": {"Vzz_1e21_V_per_m2": 2.55, "asymmetry": 0.54}, "C32": {"Vzz_1e21_V_per_m2": 3.21, "asymmetry": 0.04}, "C33": {"Vzz_1e21_V_per_m2": 1.08, "asymmetry": 0.56}, "C34": {"Vzz_1e21_V_per_m2": 6.16, "asymmetry": 0.33}, "C35": {"Vzz_1e21_V_per_m2": 2.7, "asymmetry": 0.21}, "H1": {"Vzz_1e21_V_per_m2": 2.71, "asymmetry": 0.02, "isotope": "2H", "quadrupole_coupling_size_MHz": 0.187, "highest_NQR_line_MHz": 0.141}, "H2": {"Vzz_1e21_V_per_m2": 3.44, "asymmetry": 0.15, "isotope": "2H", "quadrupole_coupling_size_MHz": 0.238, "highest_NQR_line_MHz": 0.188}, "H3": {"Vzz_1e21_V_per_m2": 2.86, "asymmetry": 0.08, "isotope": "2H", "quadrupole_coupling_size_MHz": 0.198, "highest_NQR_line_MHz": 0.152}, "H4": {"Vzz_1e21_V_per_m2": 2.67, "asymmetry": 0.01, "isotope": "2H", "quadrupole_coupling_size_MHz": 0.184, "highest_NQR_line_MHz": 0.139}, "H5": {"Vzz_1e21_V_per_m2": 2.78, "asymmetry": 0.03, "isotope": "2H", "quadrupole_coupling_size_MHz": 0.192, "highest_NQR_line_MHz": 0.145}, "H6": {"Vzz_1e21_V_per_m2": 2.9, "asymmetry": 0.07, "isotope": "2H", "quadrupole_coupling_size_MHz": 0.2, "highest_NQR_line_MHz": 0.154}, "H7": {"Vzz_1e21_V_per_m2": 3.72, "asymmetry": 0.17, "isotope": "2H", "quadrupole_coupling_size_MHz": 0.257, "highest_NQR_line_MHz": 0.204}, "H8": {"Vzz_1e21_V_per_m2": 2.69, "asymmetry": 0.01, "isotope": "2H", "quadrupole_coupling_size_MHz": 0.186, "highest_NQR_line_MHz": 0.14}, "H9": {"Vzz_1e21_V_per_m2": 2.65, "asymmetry": 0.03, "isotope": "2H", "quadrupole_coupling_size_MHz": 0.183, "highest_NQR_line_MHz": 0.139}, "H10": {"Vzz_1e21_V_per_m2": 2.75, "asymmetry": 0.03, "isotope": "2H", "quadrupole_coupling_size_MHz": 0.19, "highest_NQR_line_MHz": 0.144}, "H11": {"Vzz_1e21_V_per_m2": 2.62, "asymmetry": 0.04, "isotope": "2H", "quadrupole_coupling_size_MHz": 0.181, "highest_NQR_line_MHz": 0.138}, "H12": {"Vzz_1e21_V_per_m2": 2.73, "asymmetry": 0.02, "isotope": "2H", "quadrupole_coupling_size_MHz": 0.189, "highest_NQR_line_MHz": 0.143}, "H13": {"Vzz_1e21_V_per_m2": 2.89, "asymmetry": 0.07, "isotope": "2H", "quadrupole_coupling_size_MHz": 0.2, "highest_NQR_line_MHz": 0.153}, "H14": {"Vzz_1e21_V_per_m2": 2.87, "asymmetry": 0.07, "isotope": "2H", "quadrupole_coupling_size_MHz": 0.198, "highest_NQR_line_MHz": 0.152}, "H15": {"Vzz_1e21_V_per_m2": 2.93, "asymmetry": 0.05, "isotope": "2H", "quadrupole_coupling_size_MHz": 0.202, "highest_NQR_line_MHz": 0.154}, "H16": {"Vzz_1e21_V_per_m2": 2.71, "asymmetry": 0.02, "isotope": "2H", "quadrupole_coupling_size_MHz": 0.187, "highest_NQR_line_MHz": 0.141}, "H17": {"Vzz_1e21_V_per_m2": 2.9, "asymmetry": 0.04, "isotope": "2H", "quadrupole_coupling_size_MHz": 0.201, "highest_NQR_line_MHz": 0.153}, "H18": {"Vzz_1e21_V_per_m2": 2.89, "asymmetry": 0.07, "isotope": "2H", "quadrupole_coupling_size_MHz": 0.2, "highest_NQR_line_MHz": 0.153}, "H19": {"Vzz_1e21_V_per_m2": 2.9, "asymmetry": 0.06, "isotope": "2H", "quadrupole_coupling_size_MHz": 0.2, "highest_NQR_line_MHz": 0.153}, "H20": {"Vzz_1e21_V_per_m2": 2.87, "asymmetry": 0.06, "isotope": "2H", "quadrupole_coupling_size_MHz": 0.198, "highest_NQR_line_MHz": 0.152}, "H21": {"Vzz_1e21_V_per_m2": 2.86, "asymmetry": 0.06, "isotope": "2H", "quadrupole_coupling_size_MHz": 0.197, "highest_NQR_line_MHz": 0.151}, "H22": {"Vzz_1e21_V_per_m2": 2.86, "asymmetry": 0.06, "isotope": "2H", "quadrupole_coupling_size_MHz": 0.197, "highest_NQR_line_MHz": 0.151}, "H23": {"Vzz_1e21_V_per_m2": 2.87, "asymmetry": 0.03, "isotope": "2H", "quadrupole_coupling_size_MHz": 0.199, "highest_NQR_line_MHz": 0.151}, "H24": {"Vzz_1e21_V_per_m2": 2.89, "asymmetry": 0.06, "isotope": "2H", "quadrupole_coupling_size_MHz": 0.2, "highest_NQR_line_MHz": 0.153}, "H25": {"Vzz_1e21_V_per_m2": 2.9, "asymmetry": 0.08, "isotope": "2H", "quadrupole_coupling_size_MHz": 0.201, "highest_NQR_line_MHz": 0.154}, "H26": {"Vzz_1e21_V_per_m2": 2.86, "asymmetry": 0.06, "isotope": "2H", "quadrupole_coupling_size_MHz": 0.198, "highest_NQR_line_MHz": 0.151}, "H27": {"Vzz_1e21_V_per_m2": 2.93, "asymmetry": 0.05, "isotope": "2H", "quadrupole_coupling_size_MHz": 0.202, "highest_NQR_line_MHz": 0.154}, "H28": {"Vzz_1e21_V_per_m2": 2.84, "asymmetry": 0.05, "isotope": "2H", "quadrupole_coupling_size_MHz": 0.196, "highest_NQR_line_MHz": 0.15}, "H29": {"Vzz_1e21_V_per_m2": 2.69, "asymmetry": 0.01, "isotope": "2H", "quadrupole_coupling_size_MHz": 0.186, "highest_NQR_line_MHz": 0.14}, "H30": {"Vzz_1e21_V_per_m2": 2.75, "asymmetry": 0.02, "isotope": "2H", "quadrupole_coupling_size_MHz": 0.19, "highest_NQR_line_MHz": 0.144}, "H31": {"Vzz_1e21_V_per_m2": 2.77, "asymmetry": 0.05, "isotope": "2H", "quadrupole_coupling_size_MHz": 0.191, "highest_NQR_line_MHz": 0.146}, "H32": {"Vzz_1e21_V_per_m2": 3.92, "asymmetry": 0.13, "isotope": "2H", "quadrupole_coupling_size_MHz": 0.271, "highest_NQR_line_MHz": 0.212}, "H33": {"Vzz_1e21_V_per_m2": 2.71, "asymmetry": 0.02, "isotope": "2H", "quadrupole_coupling_size_MHz": 0.187, "highest_NQR_line_MHz": 0.141}, "H34": {"Vzz_1e21_V_per_m2": 2.89, "asymmetry": 0.06, "isotope": "2H", "quadrupole_coupling_size_MHz": 0.2, "highest_NQR_line_MHz": 0.153}, "H35": {"Vzz_1e21_V_per_m2": 4.01, "asymmetry": 0.13, "isotope": "2H", "quadrupole_coupling_size_MHz": 0.277, "highest_NQR_line_MHz": 0.217}, "H36": {"Vzz_1e21_V_per_m2": 2.75, "asymmetry": 0.03, "isotope": "2H", "quadrupole_coupling_size_MHz": 0.19, "highest_NQR_line_MHz": 0.144}, "H37": {"Vzz_1e21_V_per_m2": 2.79, "asymmetry": 0.04, "isotope": "2H", "quadrupole_coupling_size_MHz": 0.193, "highest_NQR_line_MHz": 0.146}, "H38": {"Vzz_1e21_V_per_m2": 2.86, "asymmetry": 0.06, "isotope": "2H", "quadrupole_coupling_size_MHz": 0.198, "highest_NQR_line_MHz": 0.151}, "O1": {"Vzz_1e21_V_per_m2": 16.1, "asymmetry": 1.0, "isotope": "17O", "quadrupole_coupling_size_MHz": 9.94, "highest_NQR_line_MHz": 2.63}, "O2": {"Vzz_1e21_V_per_m2": -17.3, "asymmetry": 0.92, "Vzz_axis": "at 89° to the line to its nearest atom, an H", "isotope": "17O", "quadrupole_coupling_size_MHz": 10.7, "highest_NQR_line_MHz": 2.88}, "O3": {"Vzz_1e21_V_per_m2": -17.1, "asymmetry": 0.93, "Vzz_axis": "at 90° to the line to its nearest atom, an H", "isotope": "17O", "quadrupole_coupling_size_MHz": 10.6, "highest_NQR_line_MHz": 2.83}, "O4": {"Vzz_1e21_V_per_m2": -16.3, "asymmetry": 0.89, "Vzz_axis": "at 87° to the line to its nearest atom, an H", "isotope": "17O", "quadrupole_coupling_size_MHz": 10.1, "highest_NQR_line_MHz": 2.72}, "O5": {"Vzz_1e21_V_per_m2": -17.0, "asymmetry": 0.11, "Vzz_axis": "at 89° to its shortest bond (to C)", "isotope": "17O", "quadrupole_coupling_size_MHz": 10.5, "highest_NQR_line_MHz": 3.14}}}, "ground_state": {"method": "r²SCAN+rVV10", "program": "dft", "energy_above_hull_meV_per_atom": 156, "magnetic_order": "none"}, "notes_on_the_results": {"notes": ["By Löwdin's projections, O2's p orbital along the axis of Vzz holds 1.91 electrons, and the two across it 1.49 each on average; O3's p orbital along the axis of Vzz holds 1.91 electrons, and the two across it 1.49 each on average; O5's p orbital along the axis of Vzz holds 1.85 electrons, and the two across it 1.45 each on average. These counts move charge from anions to cations, so they compare only between sites with like neighbours, and to about 0.03 electron. In our tests such counts followed large changes of a gradient, but not always those of about 10%.", "Where the asymmetry is near 1, Vzz's sign and axis say little.", "The remaining notes are on the crystal's structure and ground state.", "Its volume ends 6% smaller than in the measured structure from which it began. The calculation leaves out thermal and zero-point expansion."]}, "run_times": {"this_property": ["r²SCAN+rVV10 single point with electric field gradients (78 atoms, 75 k-points): 42 s on 16 vCPUs (AMD EPYC).", "r²SCAN+rVV10 single point (78 atoms, 75 k-points): 49 s on 16 vCPUs (AMD EPYC).", "Together these used 24 vCPU-minutes."]}}